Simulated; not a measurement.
{"formula": "MgPoO3", "space_group": "Pnma", "property": "effective masses", "method": {"name": "r²SCAN without spin–orbit coupling or phonons, as the bare bands' conductivity masses, averaged over each edge's carriers at 300 K", "program": "The DFT code and BoltzTraP2 26.3.1"}, "notes": ["A carrier's mass is the harmonic mean over directions.", "The distance to the next band is the least at one k-point, among the states within 0.1 eV of the edge.", "Spin–orbit coupling on its heavy atoms can change the masses markedly.", "Coordinates of k are in the reciprocal axes of the conventional cell.", "The remaining notes are on the crystal's structure and ground state.", "Rough estimates, from structures that learned potentials relaxed, put some other structures of this formula higher, and DFT didn't calculate them.", "Nearly all the compounds of Po from which the hull is built are copies of like elements' compounds, so a missing competing phase is likelier than usual.", "Without spin–orbit coupling, the gap in r²SCAN of a compound of Pb, Bi or Po can be far wider than the real one, as it is in PbTe and Bi₂Te₃.", "With spin–orbit coupling a gap in r²SCAN is usually too narrow, so it needn't be nearer the real one than the gap without."], "caution": "Some of these results are doubtful; see the notes after them.", "structure": {"cell": {"a": 5.894, "b": 7.645, "c": 5.352}, "sites": [["Mg", "4a", 0, 0, 0], ["Po", "4c", 0.0426, 0.25, 0.4895], ["O", "4c", 0.4508, 0.25, 0.6402], ["O", "8d", 0.1792, 0.5605, 0.662]], "relaxed_in": "r²SCAN", "starting_structure": "a guess, made by putting other elements into another crystal's structure, with its cell estimated from like compounds, by learned potentials and a fit to DFT's volumes"}, "values": {"electron_mass_mₑ": 0.66, "electron_masses_by_direction_mₑ": {"along b": 0.51, "along c": 0.53, "along a": 1.5}, "electron_density_of_states_mass_mₑ": 1.8, "effective_density_of_conduction_states_at_300_K_per_cm3": 6.3e+19, "conduction_bottom_at": "near k = (0.02, 0.37, 0.27)", "distance_to_the_next_conduction_band_eV": 0.0, "hole_mass_mₑ": 4.1, "hole_masses_by_direction_mₑ": {"along a": 3.6, "along c": 3.7, "along b": 5.6}, "hole_density_of_states_mass_mₑ": 6.1, "effective_density_of_valence_states_at_300_K_per_cm3": 3.8e+20, "valence_top_at": "near k = (0, 0, 0.17)", "distance_to_the_next_valence_band_eV": 0.0}, "ground_state": {"method": "r²SCAN", "program": "dft", "energy_above_hull_meV_per_atom": 0, "magnetic_order": "none"}, "notes_on_the_results": {"on_the_method": {"known_error": "We have no test on bands as narrow as its holes', whose masses depend strongly on the functional, and whose real carriers often hop as small polarons."}}, "run_times": {"this_property": ["r²SCAN single point with band energies, 6 runs (20 atoms, 36 k-points): from 13 s (bands at 252 k-points) to 50 s (bands at 320 k-points) on 16 vCPUs, summing to 3.0 min.", "r²SCAN single point with band energies (20 atoms, 36 k-points, bands at 2 k-points): 11 s on 4 vCPUs (Intel Xeon).", "BoltzTraP2, band interpolation and Boltzmann transport (20 atoms, 8 bands, 781 irreducible k-points): 30 s on 4 vCPUs (AMD EPYC).", "Together these used 51 vCPU-minutes."]}}